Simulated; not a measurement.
{"formula": "MnW3(PO4)6", "space_group": "R3", "property": "electric field gradients and quadrupole couplings", "method": {"name": "r²SCAN+U (U = 1.7 eV on Mn and 3 eV on W)", "program": "dft", "known_error": "In our tests on 74 crystals, none a known magnet or with a U, 83 quadrupole couplings lay typically 10% from the measured ones, but small ones can be far off, and in four salts with nearly degenerate d orbitals Fe's Mössbauer splittings were mostly 1.6 to 3 times too large."}, "notes": ["The gradients are for atoms at rest. Vzz is the tensor's principal value of largest size. A coupling is the size of eQVzz/h, for the isotope's tabulated quadrupole moment Q (Stone, IAEA, INDC(NDS)-0833, 2021). A site's number counts its element's sites in the structure's order.", "Spin–orbit coupling is left out, which can move the gradients at and beside W. In our tests it moved some heavy elements' by next to nothing, and Bi's in Bi₂Se₃ by over half.", "We haven't compared a gradient at W1, W2 and W3 with measurement, so the known error doesn't cover it.", "The gradients are those of the magnetic state, whose order, uneven filling of the orbitals or slight distortion can give a site a gradient or an asymmetry that the structure's symmetry forbids. Where it makes a site's atoms differ, the largest is given. An NQR line leaves out the hyperfine field of that order, which would split it.", "The remaining notes are on the crystal's structure and ground state.", "The gap in r²SCAN+U may be too narrow, but a U on Mo or W can also open a gap in a crystal that is really a metal.", "The magnetic orders were compared without spin–orbit coupling, which is strong on W, and can change which is lowest.", "r²SCAN+U can choose the wrong magnetic order, or give one to a crystal that really has none."], "caution": "The crystal's structure or ground state is in some doubt; see the notes after the results.", "values": {"sites": {"Mn": {"Vzz_1e21_V_per_m2": 0.49, "asymmetry": 0.0, "Vzz_axis": "along c", "isotope": "55Mn", "quadrupole_coupling_size_MHz": 3.9, "highest_NQR_line_MHz": 1.17}, "W1": {"Vzz_1e21_V_per_m2": -36.0, "asymmetry": 0.0}, "W2": {"Vzz_1e21_V_per_m2": 5.95, "asymmetry": 0.0}, "W3": {"Vzz_1e21_V_per_m2": -30.6, "asymmetry": 0.0}, "P1": {"Vzz_1e21_V_per_m2": -4.75, "asymmetry": 0.63}, "P2": {"Vzz_1e21_V_per_m2": -5.02, "asymmetry": 0.65}, "O1": {"Vzz_1e21_V_per_m2": 10.3, "asymmetry": 0.13, "isotope": "17O", "quadrupole_coupling_size_MHz": 6.35, "highest_NQR_line_MHz": 1.9}, "O2": {"Vzz_1e21_V_per_m2": 10.7, "asymmetry": 0.18, "isotope": "17O", "quadrupole_coupling_size_MHz": 6.65, "highest_NQR_line_MHz": 1.98}, "O3": {"Vzz_1e21_V_per_m2": 10.5, "asymmetry": 0.1, "isotope": "17O", "quadrupole_coupling_size_MHz": 6.5, "highest_NQR_line_MHz": 1.94}, "O4": {"Vzz_1e21_V_per_m2": 8.3, "asymmetry": 0.16, "isotope": "17O", "quadrupole_coupling_size_MHz": 5.14, "highest_NQR_line_MHz": 1.53}, "O5": {"Vzz_1e21_V_per_m2": 10.9, "asymmetry": 0.23, "isotope": "17O", "quadrupole_coupling_size_MHz": 6.72, "highest_NQR_line_MHz": 2.0}, "O6": {"Vzz_1e21_V_per_m2": 9.64, "asymmetry": 0.03, "isotope": "17O", "quadrupole_coupling_size_MHz": 5.97, "highest_NQR_line_MHz": 1.79}, "O7": {"Vzz_1e21_V_per_m2": 8.32, "asymmetry": 0.15, "isotope": "17O", "quadrupole_coupling_size_MHz": 5.15, "highest_NQR_line_MHz": 1.54}, "O8": {"Vzz_1e21_V_per_m2": 10.6, "asymmetry": 0.14, "isotope": "17O", "quadrupole_coupling_size_MHz": 6.57, "highest_NQR_line_MHz": 1.96}}}, "structure": {"cell": {"a": 8.628, "c": 21.889}, "sites": [["Mn", "3a", 0, 0, -0.0012], ["W", "3a", 0, 0, 0.2185], ["W", "3a", 0, 0, 0.5023], ["W", "3a", 0, 0, 0.7174], ["P", "9b", 0.0474, 0.385, 0.7758], ["P", "9b", 0.0548, 0.6731, 0.2778], ["O", "9b", -0.0277, 0.8114, 0.554], ["O", "9b", 0.0511, 0.2091, 0.7673], ["O", "9b", 0.0124, 0.8257, 0.2712], ["O", "9b", 0.0698, 0.227, 0.0568], ["O", "9b", 0.1488, 0.4684, 0.8361], ["O", "9b", 0.1426, 0.4898, 0.1223], ["O", "9b", 0.1754, 0.7401, 0.6127], ["O", "9b", 0.1787, 0.7218, 0.3344]], "relaxed_in": "r²SCAN+U (U = 1.7 eV on Mn and 3 eV on W)", "starting_structure": "a calculated one from the Materials Project"}, "ground_state": {"method": "r²SCAN+U", "program": "dft", "energy_above_hull_meV_per_atom": 16, "magnetic_order": "ferromagnetic", "kind_of_order_is_decided_in_this_method": false}, "notes_on_the_results": {"notes": ["By Löwdin's projections, Mn's d orbitals hold 5.15 electrons, and dxy + dx²−y² − (dxz + dyz)/2 − dz² is 0.00, with z along the axis of Vzz. These counts move charge from anions to cations, so they compare only between sites with like neighbours, and to about 0.03 electron. A positive imbalance makes Vzz more positive, but uneven p orbitals, which aren't counted, often outweigh it.", "The remaining notes are on the crystal's structure and ground state.", "The magnetic order is undecided, since the lowest states are too close to rank with confidence.", "The gap depends on the order: in r²SCAN+U and on the same k-points, another state, with opposed spins and no net moment, has a gap that is 0.12 eV wider.", "The electrons with a U may settle in several states, and this is the lowest that a search found in this cell."]}, "run_times": {"this_property": ["r²SCAN+U single point with electric field gradients (34 atoms, 256 k-points, spin-polarised): 1.7 min on 16 vCPUs (AMD EPYC).", "r²SCAN+U single point (34 atoms, 256 k-points, spin-polarised): 2.8 min on 16 vCPUs (AMD EPYC).", "Together these used 72 vCPU-minutes."]}}